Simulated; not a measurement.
{"formula": "TaNb4Rh5", "space_group": "P4/mmm", "property": "optical response and colour of a metal", "method": {"name": "r²SCAN", "program": "dft", "known_error": "In our tests on 21 metals, its reflectance near 633 nm missed the measured one by 4 percentage points in the median, but by 19 to 28 in copper, TiN and AuAl₂, and in an earlier test by 38 in VN."}, "notes": ["The spectrum is that of independent particles, without local fields or spin–orbit coupling. The free electrons' damping isn't calculated, but taken as 0.1 eV. The transitions between bands are smeared by 0.1 eV, and their lifetimes, which would smooth peaks and dips, are left out.", "A reflectance is a flat surface's at normal incidence, and the colour is that of its mirror reflection in daylight. They and ε are means over polarisations. The film is free-standing and has that mean ε, and the sunlight is AM1.5G. The sphere is far smaller than the wavelength, and a value for a range is a mean over photon energy.", "The lowest plasmon is taken as the first energy at which ε₁ rises through zero with an ε₂ under 2, or under 5 if that zero is sharp. The strongest peak of energy loss can lie far higher. Over 8 eV ε₁ often grazes zero, so the plasmon can be many eV wide, and another zero could have counted. Its energy hasn't been tested against measurement."], "structure": {"cell": {"a": 2.852, "c": 19.214}, "sites": [["Ta", "1a", 0, 0, 0], ["Nb", "2g", 0, 0, 0.1998], ["Nb", "2g", 0, 0, 0.3999], ["Rh", "1d", 0.5, 0.5, 0.5], ["Rh", "2h", 0.5, 0.5, 0.0984], ["Rh", "2h", 0.5, 0.5, 0.2998]], "relaxed_in": "r²SCAN", "starting_structure": "a calculated one from the Alexandria database"}, "values": {"unscreened_plasma_energy_of_free_electrons_eV": 7.18, "least_unscreened_plasma_energy_over_polarisations_eV": 6.87, "polarisation_of_plasmon_and_onset": "none, as they are those of the mean ε", "lowest_plasmon_eV": 9.95, "interband_onset_eV": null, "reflectance_percent": {"450 nm": 61, "550 nm": 64, "633 nm": 60, "650 nm": 59}, "permittivity_at_633_nm": {"ε1": 3.9, "ε2": 36}, "interband_ε2": {"0.5 eV": 44, "0.75 eV": 29, "1 eV": 21, "1.25 eV": 18, "1.5 eV": 20, "2 eV": 36, "3 eV": 19, "5 eV": 15}, "colour_CIELAB": {"L*": 83, "a*": -2, "b*": 2, "C*": 2}, "sunlight_absorbed_by_an_opaque_piece_percent": 34, "daylight_through_a_10_nm_film_percent": 12, "width_of_hyperbolic_range_eV": 0.0, "absorption_of_a_small_sphere_in_water_um2_per_um3": {"400 to 700 nm": 10, "700 to 1350 nm": 5.2}, "mean_interband_ε2_from_800_to_2500_nm": 24}, "ground_state": {"method": "r²SCAN", "program": "dft", "energy_above_hull_meV_per_atom": 17, "magnetic_order": "none"}, "notes_on_the_results": {"notes": ["The free electrons' plasma energy is 7.18 eV (7.3 across c and 6.9 along c). The mean ε₁ first rises through zero at 1.47 eV, but with an ε₂ of 20 that is too damped to count as a plasmon. The lowest zero that is sharp, or has little loss, is the plasmon at 9.95 eV.", "Up to 8 eV, the mean ε₂ of the transitions between bands has a local peak of 36 at 2.0 eV. It is already over 1 at 0.3 eV, the lowest energy that is looked at, so no onset is given. A clear window, in which it stays under 1 just above the plasmon, is looked for only where the plasmon lies under 5 eV.", "At 633 nm, by axis, ε is 1.8 + 42i across c and 8.1 + 23i along c. Depending on the polarisation, it reflects 64% across c and 52% along c, a contrast of 12 points.", "Between 0.5 and 5 eV, a small sphere of it in water absorbs with its most prominent peak at 1.43 eV, where its cross-section for each volume is 8.5 μm² per μm³ and ε is −4.5 + 12i for the polarisation that absorbs most. By 5 eV that cross-section has risen further, to 37. The sphere's plasmon needs ε₁ near −3.5 and a small ε₂.", "From 3.02 eV to 4.31 eV, ε₁ is negative for one polarisation and positive for another, and that is the widest of several such stretches. But to count as hyperbolic it has to be larger in size than ε₂ in both, and no such range is 0.05 eV wide. Within that stretch it comes nearest at 3.44 eV, where ε is −7.1 + 15i across c and 5.0 + 15i along c."]}, "run_times": {"this_property": ["r²SCAN single point with independent-particle optics (10 atoms, 484 k-points, 242-point k-mesh for the optics, 178 bands, k·p interpolation between the k-points): 2.5 min on 4 vCPUs (AMD EPYC)."]}}